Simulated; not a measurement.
{"formula": "CsWBr6", "space_group": "R3m", "property": "a calculation that gave no result", "of": {"calculation": "magnetocrystalline anisotropy", "settings": {"functional": "r2SCAN", "self-consistent": false}}, "method": {"name": "magnetocrystalline anisotropy, for the crystal as relaxed in r²SCAN+U+rVV10 (U = 3 eV on W)", "program": "dft"}, "notes": ["The remaining notes are on the crystal's structure and ground state.", "The magnetic orders were compared without spin–orbit coupling, which is strong on W, and can change which is lowest.", "r²SCAN+U+rVV10 can choose the wrong magnetic order, or give one to a crystal that really has none.", "With a U, an order of the d orbitals can distort a crystal far more than it really does."], "caution": "The crystal's structure or ground state is in some doubt; see the notes after the results.", "structure": {"cell": {"a": 7.462, "c": 18.19}, "sites": [["Cs", "3a", 0, 0, 0], ["W", "3a", 0, 0, 0.2493], ["Br", "9b", 0.1587, 0.8413, 0.3286], ["Br", "9b", 0.1742, 0.8258, 0.8375]], "relaxed_in": "r²SCAN+U+rVV10 (U = 3 eV on W)", "starting_structure": "a calculated one, made by putting other elements into a structure from the Materials Project or the Crystallography Open Database and relaxing it with the learned potential PET-OMat"}, "ground_state": {"method": "r²SCAN+U+rVV10", "program": "dft", "energy_above_hull_meV_per_atom": 40, "magnetic_order": "ferromagnetic"}, "notes_on_the_results": {"notes": ["No orbital moments are given, since r²SCAN loses the gap that the crystal has in its ground state; and since the spins' response to spin–orbit coupling could not be solved in second variation. The finest k-mesh has 125 points, with a smearing of 0.1 eV. By its cubic symmetry the crystal has no anisotropy of second order.", "The remaining notes are on the crystal's structure and ground state.", "The crystal's structure is within 0.1 Å of space group F-43m.", "The crystal's relaxation began in space group F-43m with 8 atoms in the primitive cell, and didn't keep that symmetry.", "Another structure of this formula, one built by analogy with a form of CsWCl₆, in space group C2/c, lies 37 meV per atom below the crystal.", "The gap in r²SCAN+U+rVV10 may be too narrow, but a U on Mo or W can also open a gap in a crystal that is really a metal."]}, "run_times": {"this_calculation": ["r²SCAN single point with force-theorem magnetic anisotropy, stopped by an error (8 atoms, 3×3×3 k-mesh, spin-polarised): 20 s on 16 vCPUs (Intel Xeon).", "r²SCAN single point, 2 runs (8 atoms, spin-polarised): 13 s (3×3×3 k-mesh) and 30 s (5×5×5 k-mesh) on 4 vCPUs (AMD EPYC).", "pymatgen, Ewald sums of magnetic dipoles: 2 s on 4 vCPUs (AMD EPYC).", "Together these used 8.3 vCPU-minutes."]}}